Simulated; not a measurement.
{"formula": "Sr2MgBiSb", "space_group": "Cmc2_1", "property": "self-trapping of a carrier as a small polaron", "of": {"carrier": "hole"}, "method": {"name": "r²SCAN+rVV10 supercell at one k-point, searched from several distortions in PBEsol, with the carrier's self-interaction avoided by taking its energy from an orbital of the distorted, neutral cell and its forces from a run with a twentieth of it", "program": "VASP 6.6.1, with our DFT code for the permittivities", "known_error": "In 34 cases in oxides and halides, of which only three were free holes, it agreed with measurement on whether a carrier traps itself."}, "notes": ["A starting distortion around a single atom was calculated for Bi and Sb, and for no other element.", "Only a few of the crystal's bonds and sites were distorted, so a trap elsewhere isn't ruled out.", "The values leave out spin–orbit coupling.", "The remaining notes are on the crystal's structure and ground state.", "Without spin–orbit coupling, the gap in r²SCAN+rVV10 of a compound of Pb, Bi or Po can be far wider than the real one, as it is in PbTe and Bi₂Te₃.", "With spin–orbit coupling a gap in r²SCAN+rVV10 is usually too narrow, so it needn't be nearer the real one than the gap without."], "structure": {"cell": {"a": 4.822, "b": 18.128, "c": 7.845}, "sites": [["Sr", "4a", 0, 0.0262, 0], ["Sr", "4a", 0, 0.1993, 0.3149], ["Mg", "4a", 0, 0.4051, 0.1557], ["Bi", "4a", 0, 0.173, 0.7501], ["Sb", "4a", 0, 0.4371, 0.7875]], "relaxed_in": "r²SCAN+rVV10", "starting_structure": "a calculated one from the Open Quantum Materials Database"}, "values": {"trapping_energy_eV": 0.0}, "ground_state": {"method": "r²SCAN+rVV10", "program": "our DFT code", "energy_above_hull_meV_per_atom": 0, "magnetic_order": "none"}, "notes_on_the_results": {"notes": ["The supercell has 50 atoms, and its images lie 12.2 Å apart. In that cell, at one mean-value k-point, away from Γ, VASP relaxed two starting distortions with PBEsol, in which none bound the hole, and then the likeliest of them with r²SCAN+rVV10. In r²SCAN+rVV10, at that k-point, the undistorted cell's highest filled orbital is 49% on Bi, 40% on Sb and 8% on Sr, counting only what lies within spheres about the atoms.", "No self-trapped hole was found. From the likeliest starting structure it spread too far to count as localised in both functionals, even when the forces that it exerts on the atoms were artificially increased. So the trapping energy is given as 0. A large polaron, wider than the cell, isn't ruled out."]}, "run_times": {"this_property": ["Our DFT code, r²SCAN single point, 2 runs (10 atoms): 14 s (36 k-points) and 28 s (144 k-points) on 4 vCPUs (AMD EPYC).", "Our DFT code, r²SCAN single point with band energies, 2 runs (10 atoms, 36 k-points): 17 s (bands at 17 k-points) and 34 s (bands at 62 k-points) on 4 vCPUs (AMD EPYC).", "Our DFT code, r²SCAN DFPT Γ-point phonons, permittivity and Born charges with their ground state (10 atoms, 80 k-points, 270-point k-mesh for the density and further k-points of its own for the field's response): 1.7 min on 16 vCPUs (AMD EPYC).", "pydefect, finite-size charge corrections: 3 s on 4 vCPUs (Intel Xeon)."]}}